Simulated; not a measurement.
{"material": "amorphous SiO₂/largely crystalline HfO₂ with an oxide layer of 50% V and 50% Y", "family": "dipole layers between amorphous silica and largely crystalline hafnia", "design": {"dopant": "V", "codopant": "Y", "share": 50}, "added_cations_1e14_per_cm2": {"V": 3.63, "Y": 3.63}, "method": "Learned potentials made this structure. NEP89 quenched the two films, and PET-MAD relaxed them, and then, with every mass set to 25 u, melted the middle of the stack at 5000 K, held it at 3200 K for 4.5 ps, cooled it to 1400 K in 9 ps and then to 100 K, and relaxed it. r²SCAN at 500 eV (PAW, Γ point, dipole correction) then relaxed it for up to 12 steps, towards 0.12 eV/Å. Atoms tagged 0 stayed where the potentials put them, and those tagged 2 moved as one body. The undoped stacks' and crystalline oxides' values were calculated beforehand in the DFT code, with the same PAW files. A threshold shift is the vacuum step of a blank, which is the same stack with a layer of HfO₂, less this stack's.", "check_against_measurements": "This method missed its check: for six elements, differences between mean shifts were 0.32 V off, where 0.25 was allowed and predicting no change gives 0.44. That supports a large change's direction, and not its size. The other quantities are unchecked. No measured shift was compared for V. Measured with Y alone, in other stacks: −0.14 V for 0.1 nm of its oxide, and −0.22 V for 0.7 nm (Zheng et al., IEEE Transactions on Electron Devices, 2022).", "limits": "There is no silicon channel, gate metal or fixed charge, and the layer was put at the interface by hand. The potentials have no explicit long-range electrostatics. PET-MAD's energies favour large dipoles more than r²SCAN's do, so it probably exaggerates differences between layers. The slab's free faces can set its gap. The melt's height is fixed by an assumed volume for each oxide, which the added thickness mostly repeats.", "note": "This is one small glass. Its step scatters from glass to glass by 0.6 to 1.2 V, depending on the layer, so only the mean of many is a prediction. A state's shares are as the DFT code divides it among the atoms, and another division would give other shares.", "zero_of_the_shifts": "The blank only adds HfO₂ to HfO₂, which should shift nothing, yet its vacuum step lies 0.26 ± 0.05 V from that of the stack with no layer, for an unknown cause. So the zero of these shifts is unsure by about that much, and those from the blank were mostly more negative than the measured ones. This layer's mean shift is negative from the blank and positive from the stack with no layer, so the calculation doesn't show which way it moves a threshold.", "threshold_shift_of_all_cells_V": {"mean": -0.261, "standard_error": 0.068, "cells": 127, "mean_from_the_stack_with_no_layer": 0.007}, "r2SCAN": {"vacuum_step_hafnia_less_silica_eV": -2.393, "slab_gap_eV": 2.796, "highest_filled_state_shares": {"Si": 0.02, "O": 0.95, "Hf": 0.01, "V": 0.0, "Y": 0.01}, "lowest_empty_state_shares": {"Si": 0.02, "O": 0.27, "Hf": 0.01, "V": 0.7, "Y": 0.0}, "threshold_shift_V": 0.31, "largest_force_left_eV_per_angstrom": 0.048, "dopants": {"V": {"effective_coordination_number": 3.71, "oxygen_bond_angstrom": 1.704, "share_of_its_oxygens_on_Si": 0.33, "share_of_its_oxygens_on_Hf": 0.33}, "Y": {"effective_coordination_number": 5.51, "oxygen_bond_angstrom": 2.273, "share_of_its_oxygens_on_Si": 0.41, "share_of_its_oxygens_on_Hf": 0.55}}, "Si_O_Si_bridges": 42, "oxygens_on_one_Si": 12, "O_O_bonds": 0}, "structure_from_the_learned_potentials": {"cell_angstrom": [10.5, 10.5, 30.0], "elements": "Si Si Si O O Si O Si O O O O O Si O Si O Si O O O Si O O Si O O O O O Si Si Si O Si Si O Si O O O O Si O Si O O O O O Si Si O O O Si Si O O O Si O O Si O O O O O O O O Hf O O O Hf O O O O O O O O O O O Hf Hf O O O O Hf O Hf Hf Hf Hf Hf O O O O Hf O Hf O Hf Hf O O O O Hf O O Hf O Hf Hf Hf O O Hf Hf O Hf Hf O O O O Hf O O O O O O O O O O V O V O O O Y Y O Y O O Y O O O V O O O O V O", "tags": "100000100111101010100010000011111100110000011010001111111110111101101000122212212212222111111221112121211212122211211122211221112212212111221221111111111111111111111111", "positions_angstrom": [[4.48, 5.563, 12.048], [4.351, 6.326, 9.019], [2.448, 8.462, 8.17], [2.838, 4.144, 6.33], [7.627, 9.33, 5.472], [5.653, 1.527, 7.919], [5.084, 0.8, 9.243], [7.677, 0.293, 6.166], [6.146, 0.677, 6.6], [0.612, 4.278, 13.183], [8.303, 2.149, 12.37], [4.108, 6.231, 10.617], [4.233, 9.076, 13.982], [7.079, 5.138, 6.272], [9.735, 4.77, 10.109], [1.261, 4.443, 6.58], [1.614, 3.757, 10.733], [0.442, 7.311, 6.52], [4.254, 9.608, 11.177], [1.574, 8.473, 6.786], [0.241, 3.421, 5.778], [9.214, 2.897, 6.095], [8.9, 5.336, 12.428], [8.537, 1.519, 5.436], [8.112, 7.9, 6.102], [5.745, 7.101, 8.86], [7.882, 7.853, 7.723], [10.353, 6.924, 7.971], [9.792, 7.368, 10.671], [0.319, 1.381, 11.733], [0.394, 7.328, 9.498], [9.236, 1.078, 11.554], [8.986, 5.954, 10.964], [1.419, 6.17, 9.986], [7.291, 6.694, 8.712], [4.309, 4.074, 7.008], [1.025, 7.473, 16.57], [8.039, 2.378, 13.972], [3.362, 9.729, 8.518], [4.557, 2.524, 7.321], [8.149, 4.062, 5.711], [8.451, 0.153, 7.584], [8.473, 1.536, 8.453], [9.01, 10.151, 12.344], [3.832, 0.01, 9.87], [7.405, 5.312, 7.864], [1.322, 8.621, 9.358], [3.285, 7.091, 8.084], [7.002, 2.208, 8.522], [9.685, 7.836, 5.668], [3.986, 10.123, 12.74], [9.703, 4.834, 13.719], [7.62, 6.262, 10.208], [3.025, 5.054, 12.713], [2.478, 2.487, 12.645], [1.899, 1.151, 11.84], [2.727, 2.178, 16.684], [8.942, 1.156, 9.968], [4.003, 1.172, 17.055], [4.376, 4.826, 8.443], [1.895, 3.983, 12.312], [5.34, 4.231, 12.114], [2.349, 10.404, 12.768], [0.802, 4.702, 9.732], [0.984, 4.418, 8.199], [2.633, 0.995, 10.395], [5.366, 4.382, 16.785], [9.368, 2.627, 7.693], [8.857, 7.16, 17.235], [7.318, 6.586, 5.538], [1.026, 5.926, 5.942], [5.529, 4.662, 6.083], [1.154, 9.884, 20.417], [3.804, 6.351, 22.742], [6.291, 1.105, 24.501], [3.804, 9.85, 22.744], [6.52, 2.707, 20.475], [6.333, 6.351, 22.544], [1.086, 6.347, 22.565], [5.581, 4.628, 20.676], [6.29, 4.602, 24.498], [3.492, 1.097, 24.562], [5.102, 1.103, 20.927], [8.731, 8.099, 24.564], [1.046, 4.598, 24.521], [6.291, 8.108, 24.494], [9.06, 2.844, 22.75], [0.041, 2.796, 18.831], [6.314, 9.864, 20.478], [3.734, 8.228, 18.959], [5.112, 8.053, 20.833], [5.777, 10.249, 15.99], [8.312, 6.05, 19.832], [6.333, 9.858, 22.54], [2.343, 6.348, 24.145], [7.507, 7.346, 12.481], [1.602, 6.208, 20.457], [9.462, 4.612, 18.818], [10.178, 1.096, 23.044], [9.142, 1.316, 19.092], [7.584, 9.849, 24.129], [2.957, 6.403, 18.835], [1.087, 9.849, 22.564], [5.37, 2.543, 18.854], [0.209, 6.397, 19.071], [2.342, 2.847, 24.144], [10.209, 9.806, 18.749], [10.175, 4.596, 23.047], [0.056, 4.561, 20.883], [7.584, 6.349, 24.131], [2.342, 9.848, 24.145], [9.06, 9.847, 22.748], [10.335, 8.25, 20.924], [2.414, 1.16, 20.536], [6.335, 2.847, 22.542], [1.314, 2.895, 20.409], [2.405, 8.168, 20.556], [7.629, 0.85, 20.401], [7.583, 2.845, 24.13], [3.491, 8.098, 24.561], [4.922, 4.601, 23.025], [6.687, 5.782, 16.709], [6.478, 6.49, 20.352], [1.088, 2.842, 22.562], [3.806, 2.85, 22.746], [9.318, 7.871, 19.183], [3.853, 1.07, 19.103], [7.596, 8.822, 14.43], [4.921, 8.102, 23.023], [4.923, 1.1, 23.024], [5.066, 9.898, 18.931], [1.047, 8.1, 24.522], [8.73, 4.595, 24.562], [7.952, 1.237, 17.61], [10.176, 8.098, 23.047], [8.263, 3.193, 19.785], [10.406, 1.063, 20.895], [3.53, 8.71, 16.835], [1.047, 1.1, 24.522], [8.733, 1.095, 24.563], [2.425, 9.891, 18.745], [9.061, 6.348, 22.752], [3.49, 4.6, 24.56], [1.424, 1.27, 16.47], [0.131, 4.931, 17.035], [4.815, 8.972, 15.664], [8.973, 3.606, 14.454], [10.264, 6.419, 16.38], [3.245, 3.093, 15.496], [7.988, 4.547, 17.478], [6.569, 2.626, 14.586], [4.552, 2.944, 13.673], [1.264, 9.693, 16.705], [7.231, 5.843, 14.697], [4.148, 4.582, 18.637], [5.651, 6.546, 18.521], [9.979, 6.114, 14.676], [6.178, 1.993, 16.712], [8.508, 0.976, 14.689], [4.797, 0.953, 13.01], [5.747, 7.544, 15.79], [6.642, 7.186, 13.793], [10.242, 9.439, 14.955], [2.69, 2.816, 18.296], [7.554, 8.419, 19.947], [2.626, 4.431, 20.472], [8.873, 9.867, 14.114], [5.07, 6.667, 13.106]]}, "structure_after_r2SCAN": {"cell_angstrom": [10.5, 10.5, 30.0], "elements": "Si Si Si O O Si O Si O O O O O Si O Si O Si O O O Si O O Si O O O O O Si Si Si O Si Si O Si O O O O Si O Si O O O O O Si Si O O O Si Si O O O Si O O Si O O O O O O O O Hf O O O Hf O O O O O O O O O O O Hf Hf O O O O Hf O Hf Hf Hf Hf Hf O O O O Hf O Hf O Hf Hf O O O O Hf O O Hf O Hf Hf Hf O O Hf Hf O Hf Hf O O O O Hf O O O O O O O O O O V O V O O O Y Y O Y O O Y O O O V O O O O V O", "tags": "100000100111101010100010000011111100110000011010001111111110111101101000122212212212222111111221112121211212122211211122211221112212212111221221111111111111111111111111", "positions_angstrom": [[4.578, 5.624, 12.001], [4.351, 6.326, 9.019], [2.448, 8.462, 8.17], [2.838, 4.144, 6.33], [7.627, 9.33, 5.472], [5.653, 1.527, 7.919], [5.105, 0.794, 9.243], [7.677, 0.293, 6.166], [6.146, 0.677, 6.6], [0.705, 4.4, 13.102], [8.402, 2.243, 12.316], [4.088, 6.277, 10.609], [4.333, 9.131, 13.922], [7.079, 5.138, 6.272], [9.78, 4.747, 10.134], [1.261, 4.443, 6.58], [1.72, 3.793, 10.698], [0.442, 7.311, 6.52], [4.276, 9.602, 11.147], [1.574, 8.473, 6.786], [0.241, 3.421, 5.778], [9.214, 2.897, 6.095], [8.9, 5.35, 12.413], [8.537, 1.519, 5.436], [8.112, 7.9, 6.102], [5.745, 7.101, 8.86], [7.882, 7.853, 7.723], [10.353, 6.924, 7.971], [9.796, 7.362, 10.657], [0.38, 1.419, 11.715], [0.396, 7.338, 9.486], [9.299, 1.134, 11.522], [9.003, 5.944, 10.94], [1.426, 6.19, 9.984], [7.291, 6.694, 8.712], [4.309, 4.074, 7.008], [1.159, 7.534, 16.474], [8.161, 2.464, 13.915], [3.362, 9.729, 8.518], [4.557, 2.524, 7.321], [8.149, 4.062, 5.711], [8.451, 0.153, 7.584], [8.473, 1.536, 8.453], [9.056, 10.211, 12.313], [3.849, 0.009, 9.85], [7.405, 5.312, 7.864], [1.32, 8.632, 9.356], [3.285, 7.091, 8.084], [7.002, 2.208, 8.522], [9.685, 7.836, 5.668], [4.055, 10.172, 12.684], [9.79, 4.905, 13.662], [7.63, 6.236, 10.197], [3.171, 5.035, 12.708], [2.533, 2.523, 12.627], [1.954, 1.19, 11.831], [2.807, 2.226, 16.517], [8.982, 1.162, 9.95], [4.055, 1.192, 16.909], [4.376, 4.826, 8.443], [1.994, 4.028, 12.274], [5.486, 4.325, 12.008], [2.422, 10.458, 12.774], [0.839, 4.713, 9.73], [0.984, 4.418, 8.199], [2.672, 1.01, 10.386], [5.438, 4.442, 16.642], [9.368, 2.627, 7.693], [8.953, 7.239, 17.096], [7.318, 6.586, 5.538], [1.026, 5.926, 5.942], [5.529, 4.662, 6.083], [1.21, 9.951, 20.259], [3.877, 6.414, 22.582], [6.364, 1.168, 24.341], [3.877, 9.913, 22.584], [6.586, 2.768, 20.31], [6.406, 6.414, 22.384], [1.159, 6.41, 22.406], [5.647, 4.686, 20.521], [6.363, 4.665, 24.339], [3.565, 1.16, 24.402], [5.164, 1.161, 20.769], [8.804, 8.162, 24.405], [1.119, 4.66, 24.362], [6.364, 8.17, 24.334], [9.134, 2.907, 22.59], [0.109, 2.857, 18.669], [6.384, 9.924, 20.32], [3.804, 8.282, 18.835], [5.178, 8.112, 20.684], [5.895, 10.32, 15.914], [8.394, 6.125, 19.708], [6.406, 9.921, 22.38], [2.416, 6.411, 23.985], [7.608, 7.447, 12.407], [1.669, 6.27, 20.301], [9.526, 4.672, 18.671], [10.251, 1.159, 22.885], [9.208, 1.378, 18.933], [7.657, 9.912, 23.969], [3.028, 6.463, 18.707], [1.161, 9.912, 22.404], [5.431, 2.602, 18.701], [0.282, 6.469, 18.922], [2.416, 2.909, 23.985], [10.276, 9.88, 18.603], [10.248, 4.658, 22.887], [0.125, 4.625, 20.728], [7.657, 6.412, 23.972], [2.416, 9.911, 23.986], [9.133, 9.91, 22.588], [10.395, 8.32, 20.771], [2.476, 1.229, 20.388], [6.408, 2.91, 22.382], [1.374, 2.954, 20.251], [2.466, 8.234, 20.42], [7.689, 0.907, 20.229], [7.656, 2.908, 23.971], [3.564, 8.161, 24.401], [4.995, 4.663, 22.866], [6.742, 5.844, 16.589], [6.552, 6.551, 20.197], [1.161, 2.905, 22.403], [3.879, 2.912, 22.586], [9.38, 7.94, 19.034], [3.913, 1.12, 18.951], [7.622, 8.896, 14.382], [4.994, 8.165, 22.863], [4.996, 1.163, 22.865], [5.132, 9.952, 18.787], [1.12, 8.162, 24.362], [8.803, 4.658, 24.403], [8.005, 1.338, 17.471], [10.25, 8.161, 22.887], [8.337, 3.254, 19.652], [10.467, 1.132, 20.744], [3.628, 8.778, 16.73], [1.12, 1.163, 24.362], [8.806, 1.158, 24.404], [2.488, 9.954, 18.609], [9.134, 6.411, 22.593], [3.563, 4.663, 24.4], [1.504, 1.33, 16.272], [0.193, 4.998, 16.893], [4.929, 9.047, 15.586], [9.126, 3.657, 14.433], [10.373, 6.509, 16.264], [3.382, 3.143, 15.361], [8.049, 4.625, 17.364], [6.678, 2.737, 14.48], [4.674, 3.012, 13.521], [1.384, 9.754, 16.533], [7.335, 5.926, 14.608], [4.208, 4.636, 18.475], [5.712, 6.598, 18.386], [10.078, 6.228, 14.564], [6.229, 2.058, 16.566], [8.587, 1.041, 14.619], [4.891, 0.995, 12.908], [5.83, 7.607, 15.717], [6.734, 7.268, 13.71], [10.286, 9.465, 14.894], [2.76, 2.858, 18.131], [7.601, 8.474, 19.763], [2.688, 4.483, 20.315], [8.919, 9.92, 14.06], [5.157, 6.748, 13.039]]}, "run_times": ["melt and quench of 2 cells with the learned potential PET-MAD, 64 runs (168 atoms): 2,280 to 5,525 s each on 4 vCPUs (AMD EPYC, Intel Xeon).", "r²SCAN relaxation, 128 runs (168 atoms): 89 to 735 s each on 16 vCPUs (AMD EPYC, Intel Xeon).", "HSE06 single point, 4 runs (168 atoms): 454 to 712 s each on 16 vCPUs (AMD EPYC)."]}